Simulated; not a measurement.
{"formula": "Cs4Na2ScGaF12", "space_group": "R-3m", "property": "band gap", "method": {"name": "HSE06, without phonons or spin–orbit coupling, but for the values that name the coupling", "program": "dft"}, "notes": ["HSE06's band edges were sought on its k-mesh, at points where the ground state's bands lie at or near their edges, and where its own levels pointed to a narrower gap. So a place that symmetry doesn't fix is usually taken from those bands, and is only rough.", "Coordinates of k are in the reciprocal axes of the conventional cell."], "structure": {"cell": {"a": 6.291, "c": 30.634}, "sites": [["Cs", "6c", 0, 0, 0.1288], ["Cs", "6c", 0, 0, 0.2808], ["Na", "6c", 0, 0, 0.405], ["Sc", "3a", 0, 0, 0], ["Ga", "3b", 0, 0, 0.5], ["F", "18h", 0.1404, 0.8596, 0.4629], ["F", "18h", 0.1525, 0.8475, 0.0377]], "relaxed_in": "r²SCAN", "starting_structure": "a calculated one from the Materials Project"}, "values": {"band_gap_eV": 8.91, "gap_type": "indirect, but nearly direct", "valence_top_at": "near k = (0, 0.2, 1)", "conduction_bottom_at": "Γ", "least_direct_gap_eV": 8.93, "least_direct_gap_at": "Γ", "band_gap_with_spin_orbit_eV": 8.91}, "ground_state": {"method": "r²SCAN", "program": "dft", "energy_above_hull_meV_per_atom": 0, "band_gap_eV": 7.6, "magnetic_order": "none"}, "notes_on_the_results": {"notes": ["Spin–orbit coupling doesn't change the gap in r²SCAN on this structure, and so is taken not to change HSE06's."], "on_the_method": {"known_error": "In our tests on 19 halides to which it gave over 6 eV, HSE06 was 2 eV narrower than the measured gap on average."}}, "run_times": {"this_property": ["HSE06 single point with band energies (20 atoms, 25 k-points, bands at 3 k-points): 19 s on 16 vCPUs (AMD EPYC).", "r²SCAN+SOC single point with band energies (20 atoms, 32 k-points, with a search for the band edges over many further k-points): 15 s on 16 vCPUs (AMD EPYC).", "Together these used 9.1 vCPU-minutes.", "Of these, the runs added for a study of the band edges with spin–orbit coupling (methods run: r²SCAN+SOC) used 4.0 vCPU-minutes.", "A calculation may also rest on runs that weren't added for it."]}}